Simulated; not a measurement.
{"formula": "Sr5P8", "space_group": "C2/m", "property": "point defect", "of": {"defect": "interstitial H"}, "method": {"name": "r²SCAN+rVV10 supercell at one k-point, searched from several starting structures in PBEsol, corrected for its size, and set against HSE06's band edges", "program": "VASP 6.6.1, with our DFT code for the band edges and the permittivity, and pydefect 0.10.1 for the correction", "known_error": "Hydrogen's levels were 0.07 eV from measured ones on average in eight semiconductors; formation energies were 0.5 eV off for Schottky and Frenkel pairs, nearly all in halides, and a like calculation of neutral oxygen vacancies was 0.8 eV off."}, "notes": ["Charges from +1 to −1 were calculated, in a supercell of 52 atoms whose images lie 11.4 Å apart. There, at one mean-value k-point, away from Γ, VASP relaxed twelve defect structures with PBEsol, and then, with r²SCAN+rVV10, the best at each charge that the defect held. A relaxation stops, often at its first step in the second functional, once it is predicted to gain under 4 meV more in the first or 8 meV in the second, and that gain is counted. One that runs out of steps may have up to 50 meV left. The size correction (after Kumagai and Oba) uses a static permittivity of 14 to 23 by axis.", "H₂ is taken as no richer than at 1000 K and 1 bar, and all else is at 0 K.", "Only its likeliest places were calculated, so a lower one may have been missed. Only the nearest neighbours are listed, so longer bonds may be left out.", "The remaining notes are on the crystal's structure and ground state.", "The gap in r²SCAN+rVV10 is typically 20 to 30% too narrow, by our tests."], "structure": {"cell": {"a": 7.219, "b": 12.406, "c": 7.826, "beta": 108.19}, "sites": [["Sr", "2a", 0, 0, 0], ["Sr", "4g", 0, 0.3234, 0], ["Sr", "4h", 0, 0.1651, 0.5], ["P", "4i", 0.2891, 0, 0.7391], ["P", "4i", 0.4481, 0, 0.3393], ["P", "8j", 0.2245, 0.3527, 0.7352]], "relaxed_in": "r²SCAN+rVV10", "starting_structure": "a calculated one, made by putting other elements into a structure from the Materials Project or the Crystallography Open Database and relaxing it with the learned potential PET-OMat"}, "values": {"host_band_gap_eV": 1.87, "stable_charges": [1, -1], "transition_levels": [{"charges": "+1/-1", "above_valence_band_eV": 1.19, "below_conduction_band_eV": 0.68}], "formation_energy_with_fermi_level_at_valence_band_top_eV": {"+1": 0.12, "-1": 2.49}, "formation_energy_with_fermi_level_in_mid_gap_eV": 1.05, "growth_for_these_energies": {"favours_the_defect": "most", "chemical_potentials_from_elements_at_0_K_eV": {"H": -0.71}, "in_equilibrium_with": ["H₂ gas at 1000 K and 1 bar"]}}, "ground_state": {"method": "r²SCAN+rVV10", "program": "our DFT code", "energy_above_hull_meV_per_atom": 5, "magnetic_order": "none"}, "notes_on_the_results": {"notes": ["Aligned by the mean electrostatic potential, HSE06's valence-band top lies 0.32 eV below r²SCAN+rVV10's, and its conduction-band bottom 0.14 eV above r²SCAN+rVV10's, whose gap is 1.41 eV with the supercell's settings. Unless it is said below, a deep level stays put while those edges move, so its depth changes by that edge's shift.", "The level (+1/−1) takes more than one electron at once (negative U), and there the charge 0 lies 0.43 eV higher with its electron self-trapped (and its self-interaction taken out).", "At a charge of +1, it has 1 P at 1.42 Å. At a charge of −1, it has 4 Sr at 2.37 to 2.56 Å.", "The following capture's numbers are only for information, and aren't settled, since one of its two states is never stable. At a charge of 0 the defect can capture a hole from the valence-band top, which frees 1.61 eV. The atoms then move, by 3.2 amu^½ Å in mass-weighted distance, and give 0.56 eV to phonons, so the emission peaks at 1.05 eV. Of that relaxation, 0.11 eV is the correction for the cell's size, mostly for the ions' polarisation beyond it. The motion and its forces are only those within the cell. By the forces that set off that motion, the phonons' mean energy is 50 meV, and so the Huang–Rhys factor is 11. That makes the band 0.39 eV wide at half its height in the cold, and 0.46 eV at 300 K. The two states' parabolas cross 0.49 eV up, which is the classical barrier to capture without light. Any error in HSE06's gap passes into these energies. This capture is at the level (+1/0), 1.61 eV above the valence-band top and 0.25 eV below the conduction-band bottom. That isn't among the levels above, since the state at a charge of 0 misses being stable by 0.43 eV where it comes nearest. In that state the electron traps itself. It is shared by two P that were already bonded, and hold 24% and 20% of its orbital. Their bond lengthens from 2.20 to 2.47 Å. The first P's 3 bonds to Sr, of 3.45 to 3.76 Å, shorten by between 0.03 and 0.17 Å. Farther out, one H at 2.79 Å moves most, by 0.47 Å.", "With the Fermi level at the valence-band top, the formation energy is 1.73 eV at a charge of 0. By these runs that charge is never stable."]}, "run_times": {"this_property": ["Our DFT code, r²SCAN single point, 2 runs (13 atoms): 5 s (30 k-points) and 23 s (120 k-points) on 4 vCPUs (AMD EPYC).", "Our DFT code, r²SCAN single point with band energies, 2 runs (13 atoms, 30 k-points): 6 s (bands at 46 k-points) and 10 s (bands at 78 k-points) on 16 vCPUs (AMD EPYC).", "Our DFT code, r²SCAN single point with band energies, 2 runs (13 atoms, 30 k-points): 13 s (bands at 10 k-points) and 14 s (bands at 30 k-points) on 4 vCPUs (AMD EPYC).", "Our DFT code, HSE06 single point with band energies (13 atoms, 48 k-points, bands at 6 k-points): 2.8 min on 16 vCPUs (AMD EPYC).", "Our DFT code, r²SCAN single point with band energies (13 atoms, 63 k-points, bands at 4 k-points): 12 s on 4 vCPUs (Intel Xeon).", "Our DFT code, r²SCAN DFPT Γ-point phonons, permittivity and Born charges with their ground state (13 atoms, 84 k-points, further k-points of its own for the field's response): 74 s on 16 vCPUs (AMD EPYC).", "pydefect, finite-size charge corrections, 16 runs: 2 to 3 s each on 4 vCPUs (Intel Xeon), summing to 34 s.", "Its runs, timed or not, include those on the perfect crystal, and any on an element, but not those behind its hull of competing phases."]}}